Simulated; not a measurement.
{"formula": "Na4MnPu3Se8", "space_group": "R-3m", "property": "Bader charges", "method": {"name": "r²SCAN+rVV10, with Bader's analysis of the density", "program": "our DFT code", "known_error": "In our tests on over 100 crystals, our DFT code's and VASP's mean charges of an element differed by 0.01 e in the median, and by about 0.3 e at most, in perchlorates, where our DFT code's match a calculation with all the electrons."}, "notes": ["A Bader charge is not an oxidation state: in a salt it's usually smaller, and in an alloy it also counts how the atoms share the space.", "Our own script averages the atoms' charges, and gives any maximum of the density on a bond between two like atoms of a non-metal or metalloid to those atoms.", "Electrons between the atoms, as in an electride, count as an atom's unless the density has a maximum there.", "The values leave out spin–orbit coupling.", "The remaining notes are on the crystal's structure and ground state.", "A partly filled 5f shell has several states in r²SCAN, and a calculation can end in one that is up to 0.1 eV per atom above the lowest, with another gap and another ranking of the magnetic orders.", "Without a U, r²SCAN+rVV10 can turn an insulating sulfide or selenide with moments into a metal, as r²SCAN did GaV₄S₈ in our tests, though most such metals had no gap in HSE06 either.", "r²SCAN+rVV10 can give a metal moments that are too large, or that the real one lacks, and can choose the wrong order."], "caution": "The crystal's structure or ground state is in some doubt; see the notes after the results.", "values": {"mean_charges_e": {"Na": 0.86, "Mn": 1.22, "Pu": 1.77, "Se": -1.24}, "mean_basin_volumes_Å3": {"Na": 9.5, "Mn": 13.3, "Pu": 20.7, "Se": 36.1}}, "structure": {"cell": {"a": 8.254, "c": 20.451}, "sites": [["Na", "3a", 0, 0, 0], ["Na", "9e", 0.5, 0, 0], ["Mn", "3b", 0, 0, 0.5], ["Pu", "9d", 0.5, 0, 0.5], ["Se", "6c", 0, 0, 0.2467], ["Se", "18h", 0.1615, 0.8385, 0.5758]], "relaxed_in": "r²SCAN+rVV10", "starting_structure": "a calculated one from the Alexandria database"}, "ground_state": {"method": "r²SCAN+rVV10", "program": "our DFT code", "energy_above_hull_meV_per_atom": 5, "magnetic_order": "ferromagnetic", "kind_of_order_is_decided_in_this_method": false}, "notes_on_the_results": {"notes": ["The remaining notes are on the crystal's structure and ground state.", "The ground state's moments on plutonium are the spins alone, without the orbital moments that spin–orbit coupling brings. The real moments on plutonium, and their order, may be quite different, or they may vanish.", "The magnetic order is undecided, since the lowest states are too close to rank with confidence.", "The ground state's Fermi level lies less than 0.1 eV below a gap of about 0.4 eV, with 1 hole between them for every 16 atoms. r²SCAN puts the filled 5f levels of plutonium too high and the empty ones too low, which can close a gap, and then makes its magnetic order unreliable."]}, "run_times": {"this_property": ["Our DFT code, r²SCAN+rVV10 single point with Bader charges (16 atoms, 8×8×8 k-mesh, spin-polarised): 4.5 min on 16 vCPUs (Intel Xeon)."]}}